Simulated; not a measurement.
{"formula": "Sc2OI3", "space_group": "C2/m", "property": "band gap", "method": {"name": "HSE06, without phonons or spin–orbit coupling, but for the values that name the coupling", "program": "dft", "known_error": "In our tests on 27 semiconductors to which it gave under 1 eV, HSE06 missed the measured gap by 0.2 eV on average."}, "notes": ["The change that spin–orbit coupling makes to the gap is from HSE06 made self-consistent with it.", "Coordinates of k are in the reciprocal axes of the conventional cell."], "structure": {"cell": {"a": 18.465, "b": 3.828, "c": 10.501, "beta": 110.88}, "sites": [["Sc", "4i", 0.0731, 0, 0.4693], ["Sc", "4i", 0.4274, 0, 0.2652], ["O", "4i", 0.0439, 0, 0.641], ["I", "4i", 0.141, 0, 0.9571], ["I", "4i", 0.3006, 0, 0.3664], ["I", "4i", 0.4193, 0, 0.7482]], "relaxed_in": "r²SCAN+rVV10", "starting_structure": "a calculated one from the Open Quantum Materials Database"}, "values": {"band_gap_eV": 0.84, "gap_type": "indirect", "valence_top_at": "zone-boundary point k = (0.5, 0.5, 0)", "conduction_bottom_at": "zone-boundary point k = (0, 0, 0.5)", "least_direct_gap_eV": 1.27, "least_direct_gap_at": "zone-boundary point k = (0.5, 0.5, 0)", "band_gap_with_spin_orbit_eV": 0.84, "least_direct_gap_with_spin_orbit_eV": 1.27}, "ground_state": {"method": "r²SCAN+rVV10", "program": "dft", "energy_above_hull_meV_per_atom": 7, "band_gap_eV": 0.49, "band_gap_with_spin_orbit_eV": 0.49, "magnetic_order": "none"}, "run_times": {"this_property": ["HSE06 single point with band energies, 2 runs (12 atoms): 15 s (15 k-points, bands at 2 k-points) and 62 s (60 k-points, bands at 4 k-points) on 16 vCPUs.", "HSE06+SOC single point with band energies (12 atoms, 15 k-points, bands at 2 k-points): 2.6 min on 32 vCPUs (Intel Xeon).", "Together these used 1.7 vCPU-hours."]}}